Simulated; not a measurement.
{"formula": "Y5Ge4", "space_group": "Cmce", "property": "surface energy and work function", "of": {"face": "(0 0 1)", "termination": "2 Y, with Ge at 0.30 Å beneath it as cut"}, "method": {"name": "r²SCAN on a slab", "program": "dft", "known_error": "In our r²SCAN tests, work functions were 0.2 eV too low on average and up to 0.7 (37 faces of 16 crystals), and five elements' mean surface energies within 21% of measurement; compounds' are untested."}, "notes": ["The surface stress is rough: in our test on one face of a metal, it went from 0.8 to 1.9 N/m with the mesh and the thickness.", "The cut breaks 17.6 Y–Ge (3.02 to 3.04 Å) and 10.6 Y–Y (3.52 to 3.55 Å) bonds per nm², for the two new faces together.", "The slab is bare and stoichiometric. A learned potential (PET-OMat) chose its cut and starting positions, from which r²SCAN relaxed it. A reconstruction may have been missed, and no other thickness was tried."], "caution": "Some of these results are doubtful; see the notes after them.", "structure": {"cell": {"a": 14.752, "b": 7.704, "c": 7.717}, "sites": [["Y", "4a", 0, 0, 0], ["Y", "16g", 0.139, 0.1712, 0.3335], ["Ge", "8d", 0.203, 0, 0], ["Ge", "8f", 0, 0.1269, 0.6278]], "relaxed_in": "r²SCAN", "starting_structure": "a measured one from the Crystallography Open Database", "slab": {"atoms": 36, "thickness_A": 15.4, "surface_cell": {"a": 7.7, "b": 8.32, "gamma": 117.6}}}, "values": {"surface_energy_J_per_m2": 1.1, "work_function_eV": null, "tensile_surface_stress_averaged_over_directions_N_per_m": 0.2, "outer_atoms_move_out_from_slab_middle_A": {"Y": -0.23}}, "ground_state": {"method": "r²SCAN", "program": "dft", "energy_above_hull_meV_per_atom": 10, "magnetic_order": "none"}, "notes_on_the_results": {"notes": ["The crystal has next to no gap, but the slab has one of 0.23 eV, and its Fermi level is taken at the middle of that. So its levels are unreliable, and aren't given as values.", "The remaining notes are on the crystal's structure and ground state.", "The crystal's relaxation moved far from the starting structure.", "The crystal's relaxation began in space group Pnma with 36 atoms in the primitive cell, and ended within 0.03 Å of the higher symmetry of space group Cmce."]}, "run_times": {"this_property": ["The learned potential PET-OMat, first guess at the structure, which DFT may not use (18 atoms): 9 s on 4 vCPUs (Intel Xeon).", "The learned potential PET-OMat, screening and relaxations of candidate slabs, 3 runs (at most 112 atoms): from 68 s (1 face) to 6.2 min (13 faces) on 16 vCPUs (AMD EPYC), summing to 8.8 min.", "r²SCAN relaxation in a fixed cell (36 atoms, 25 k-points, cell with vacuum, 4 steps): 50 s on 16 vCPUs (AMD EPYC).", "r²SCAN relaxation in a fixed cell (36 atoms, 25 k-points, cell with vacuum, 6 steps): 5 s on one H100 GPU.", "r²SCAN single point (36 atoms, 56 k-points, cell with vacuum): 28 s on 16 vCPUs (AMD EPYC).", "r²SCAN single point, 3 runs: from 3 s (18 atoms, 576 k-points) to 4 s (36 atoms, 64 k-points, cell with vacuum) on one H100 GPU, summing to 11 s.", "r²SCAN single point with band energies (36 atoms, 64 k-points, bands at 13 k-points, cell with vacuum): 94 s on 16 vCPUs (Intel Xeon).", "r²SCAN relaxation in a fixed cell, 2 runs (cell with vacuum): 1.7 min (36 atoms, 25 k-points, 5 steps) and 5.8 min (72 atoms, 15 k-points, 6 steps) on 16 vCPUs.", "r²SCAN single point, 4 runs: from 79 s (18 atoms, 490 k-points) to 4.5 min (72 atoms, 28 k-points, cell with vacuum) on 16 vCPUs (Intel Xeon), summing to 11 min.", "Together these used 8.2 vCPU-hours and 16 s of an H100.", "These runs were for 4 cuts of its faces together."]}}